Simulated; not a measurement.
{"formula": "Ba2Cu5Si4", "space_group": "C2/m", "property": "relaxed structure and formation energy", "method": {"name": "r²SCAN", "program": "dft", "known_error": "On alloys and other crystals with few anions or none in our tests, it missed measured formation enthalpies by 0.05 eV per atom and volumes by 1.5% on average. Its competing phases and elements may have used any of our builds. Put on one zero, their energies agreed within 0.13 meV per atom in nine of ten, but about one magnetic run in fifty ended in another state."}, "notes": ["A learned potential took the relaxation's first steps, and DFT finished it. No distortion of lower symmetry was looked for, except any that an order of spins or orbitals brings, so the crystal may be unstable against one.", "The hull is built from a list of measured and predicted phases of these elements, in the same method. Most of those were relaxed by a learned potential and then loosely by DFT, which in a few left the potential's cell as it was.", "In our tests the cohesive energies of 22 transition metals missed by 0.4 eV per atom on average, and a compound carries its elements' errors in proportion.", "The states at the Fermi level are averaged over about 0.1 eV.", "A label such as Cu1 counts that element's sites, in the structure's order.", "The formation energy is relative to bcc Ba, fcc Cu and diamond Si.", "Our list of phases has no other structure of this formula, so none was compared."], "caution": "Some of these results are doubtful; see the notes after them.", "structure": {"cell": {"a": 9.826, "b": 6.744, "c": 7.791, "beta": 123.18}, "sites": [["Ba", "4i", 0.4344, 0, 0.169], ["Cu", "2a", 0, 0, 0], ["Cu", "8j", 0.1567, 0.1927, 0.5631], ["Si", "4i", 0.0643, 0, 0.7344], ["Si", "4i", 0.2105, 0, 0.3443]], "relaxed_in": "r²SCAN", "before_relaxation": {"source": "a calculated one from the Alexandria database", "space_group": "C2/m", "cell": {"a": 9.946, "b": 6.806, "c": 7.868, "beta": 123.59}, "sites": [["Ba", "4i", 0.4311, 0, 0.1692], ["Cu", "2a", 0, 0, 0], ["Cu", "8j", 0.1575, 0.1928, 0.5652], ["Si", "4i", 0.0642, 0, 0.7358], ["Si", "4i", 0.211, 0, 0.3462]]}}, "values": {"formation_energy_eV_per_atom": -0.272, "energy_above_hull_meV_per_atom": 56, "cohesive_energy_eV_per_atom": 4.11, "band_gap_eV": 0.0, "states_at_fermi_level_per_eV_per_atom": 0.31, "unenhanced_sommerfeld_coefficient_mJ_per_K2_per_mol_of_atoms": 0.73, "density_g_per_cm3": 5.42, "volume_Å3_per_atom": 19.64, "magnetic_order": "none", "dimensions_of_bonding": 3, "is_polar": false, "nearest_neighbours_Å": {"Cu–Si": 2.32, "Ba–Si": 3.16}, "neighbours": {"Ba": "5 Si at 3.16 to 3.47 Å, 9 Cu at 3.34 to 3.80 Å and 1 Ba at 3.51 Å [2 more Si at 4.07 Å]", "Cu1": "4 Si (2 at 2.32 and 2 at 2.47 Å) and 6 Ba (2 at 3.71 and 4 at 3.80 Å)", "Cu2": "4 Si at 2.34 to 2.50 Å, 3 Cu (1 at 2.60, 1 at 2.63 and 1 at 2.67 Å) and 3 Ba (1 at 3.34, 1 at 3.39 and 1 at 3.61 Å)", "Si1": "5 Cu (2 at 2.37, 1 at 2.47 and 2 at 2.50 Å), 1 Si at 2.42 Å and 3 Ba (1 at 3.35 and 2 at 3.45 Å) [1 more Si at 3.14 Å]", "Si2": "5 Cu (1 at 2.32, 2 at 2.34 and 2 at 2.42 Å), 1 Si at 2.42 Å and 2 Ba at 3.16 and 3.47 Å [2 more Ba at 4.07 Å]"}, "lowest_mixture_of_other_formulas": [{"formula": "BaCu9Si4", "space_group": "I4/mcm", "share_of_atoms": 0.509, "formation_energy_eV_per_atom": -0.218, "structure_is_from": "the Materials Project"}, {"formula": "Ba2CuSi3", "space_group": "Fddd", "share_of_atoms": 0.436, "formation_energy_eV_per_atom": -0.499, "structure_is_by_analogy": true}, {"formula": "Cu", "share_of_atoms": 0.054}], "energy_above_that_mixture_meV_per_atom": 56}, "notes_on_the_results": {"notes": ["In a separate calculation of its elastic constants at 0 K, a strain lowered the structure's energy, so it came out mechanically unstable. These values are for it undistorted.", "The relaxed crystal is itself among the listed phases, one from Alexandria.", "No lower state came from starting with parallel spins."]}, "run_times": {"relaxation_and_ground_state": ["The learned potential PET-MAD, first guess at the structure, which DFT may not use (11 atoms): 11 s on 4 vCPUs (AMD EPYC).", "r²SCAN single point, 5 runs (11 atoms): from 14 s (180 k-points, spin-polarised, light settings) to 52 s (45 k-points, spin-polarised) on 4 vCPUs, summing to 2.5 min.", "r²SCAN relaxation (11 atoms, 189 k-points, 6 steps): 28 s on 4 vCPUs (Intel Xeon 6975P-C).", "r²SCAN single point with band energies (11 atoms, 216 k-points, bands at 298 k-points): 3 s on one H100 GPU.", "Together these used 13 vCPU-minutes and 3 s of an H100."]}}